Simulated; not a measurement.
{"formula": "Cs3YSc2Te6", "space_group": "C2/m", "property": "relaxed structure and formation energy", "method": {"name": "r²SCAN+rVV10", "program": "dft"}, "notes": ["A learned potential took the relaxation's first steps, and DFT finished it. No distortion of lower symmetry was looked for, except any that an order of spins or orbitals brings, so the crystal may be unstable against one.", "The values with spin–orbit coupling rest on a further run, with no atom moved. All the others leave it out.", "The hull is built from a list of measured and predicted phases of these elements, in the same method. Most of those were relaxed by a learned potential and then loosely by DFT, which in a few left the potential's cell as it was.", "In our tests the cohesive energies of 22 transition metals missed by 0.4 eV per atom on average, and a compound carries its elements' errors in proportion.", "A label such as Cs1 counts that element's sites, in the structure's order.", "The formation energy is relative to bcc Cs, hcp Y (ferromagnetic in r²SCAN+rVV10, unlike the real metal; the moments lower that metal by about 40 meV per Y atom), hcp Sc (ferromagnetic in r²SCAN+rVV10, unlike the real metal; the moments lower that metal by about 40 meV per Sc atom) and trigonal Te.", "Our list of phases has no other structure of this formula, so none was compared.", "The gap in r²SCAN+rVV10 is typically 20 to 30% too narrow, by our tests.", "With spin–orbit coupling a gap in r²SCAN+rVV10 is usually too narrow, so it needn't be nearer the real one than the gap without."], "values": {"formation_energy_eV_per_atom": -1.541, "energy_above_hull_meV_per_atom": 7, "cohesive_energy_eV_per_atom": 4.05, "band_gap_eV": 1.23, "gap_is_direct": false, "least_direct_gap_eV": 1.8, "density_g_per_cm3": 5.08, "volume_Å3_per_atom": 36.6, "magnetic_order": "none", "formation_energy_with_spin_orbit_eV_per_atom": -1.534, "band_gap_with_spin_orbit_eV": 0.95, "least_direct_gap_with_spin_orbit_eV": 1.51, "dimensions_of_bonding": 3, "is_polar": false, "nearest_neighbours_Å": {"Sc–Te": 2.97, "Y–Te": 3.08, "Cs–Te": 3.7}, "neighbours": {"Cs1": "6 Te (2 at 3.70 and 4 at 3.78 Å)", "Cs2": "6 Te (2 at 3.72, 2 at 3.76 and 2 at 3.78 Å)", "Y": "6 Te (2 at 3.08 and 4 at 3.09 Å) [YTe₆ octahedron, angles 85 to 95°]", "Sc": "6 Te (4 at 2.97 and 2 at 2.98 Å) [ScTe₆ octahedron, angles 85 to 93°]", "Te1": "2 Sc at 2.97 Å, 1 Y at 3.08 Å and 3 Cs (1 at 3.70 and 2 at 3.76 Å)", "Te2": "2 Sc at 2.97 and 2.98 Å, 1 Y at 3.09 Å and 3 Cs (1 at 3.72 and 2 at 3.78 Å)"}, "lowest_mixture_of_other_formulas": [{"formula": "CsScTe2", "space_group": "P6_3/mmc", "share_of_atoms": 0.667, "formation_energy_eV_per_atom": -1.485, "structure_is_from": "Alexandria"}, {"formula": "CsYTe2", "space_group": "P6_3/mmc", "share_of_atoms": 0.333, "formation_energy_eV_per_atom": -1.673, "structure_is_by_analogy": true}], "energy_above_that_mixture_meV_per_atom": 7}, "structure": {"cell": {"a": 7.588, "b": 13.14, "c": 9.167, "beta": 106.03}, "sites": [["Cs", "2a", 0, 0, 0], ["Cs", "4g", 0, 0.3377, 0], ["Y", "2d", 0, 0.5, 0.5], ["Sc", "4h", 0, 0.1671, 0.5], ["Te", "4i", 0.2163, 0, 0.6838], ["Te", "8j", 0.2344, 0.3275, 0.6858]], "relaxed_in": "r²SCAN+rVV10", "before_relaxation": {"source": "a calculated one from the Alexandria database", "space_group": "C2/m", "cell": {"a": 7.681, "b": 13.303, "c": 9.228, "beta": 106.12}, "sites": [["Cs", "2a", 0, 0, 0], ["Cs", "4g", 0, 0.3369, 0], ["Y", "2d", 0, 0.5, 0.5], ["Sc", "4h", 0, 0.167, 0.5], ["Te", "4i", 0.2158, 0, 0.6824], ["Te", "8j", 0.2338, 0.3275, 0.684]]}}, "notes_on_the_results": {"notes": ["Through its 6 Te, Y shares edges with 6 Sc. Through its 6 Te, Sc shares edges with 3 Y and 3 Sc. That count leaves out Cs.", "No moments survive from a start with parallel spins.", "The band gap is indirect, from Γ to the zone-boundary point k = (0, 1, 0). The least direct gap lies at Γ. Here k is in the reciprocal axes of the conventional cell."], "on_the_method": {"known_error": "On compounds with a large volume per atom in our tests, it missed measured formation enthalpies by 0.06 eV per atom and volumes by 1.7% on average. Its competing phases and elements may have used any of our builds. Put on one zero, their energies agreed within 0.13 meV per atom in nine of ten, but about one magnetic run in fifty ended in another state."}}, "run_times": {"relaxation_and_ground_state": ["The learned potential PET-MAD, first guess at the structure, which DFT may not use (12 atoms): 9 s on 4 vCPUs (Intel Xeon).", "r²SCAN+rVV10 single point, 2 runs (12 atoms): 17 s (18 k-points) and 34 s (3×3×3 k-mesh, spin-polarised) on 4 vCPUs (Intel Xeon).", "r²SCAN+rVV10 relaxation, 2 runs (12 atoms): 7 s (3×3×3 k-mesh, 6 steps) and 13 s (100 k-points, 2 steps) on 16 vCPUs.", "r²SCAN+rVV10 single point with band energies, 3 runs (12 atoms, 3×3×3 k-mesh): from 10 s (bands at 30 k-points) to 22 s (bands at 77 k-points) on 16 vCPUs, summing to 43 s.", "r²SCAN+rVV10+SOC single point with band energies, 2 runs (12 atoms, 18 k-points): 9 s (bands at 11 k-points) and 15 s (with a search for the band edges over many further k-points) on 16 vCPUs (AMD EPYC).", "Together these used 27 vCPU-minutes."]}}